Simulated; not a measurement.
{"guest": "Sc", "face": "Rh(111)", "about": "Sc in place of Rh, from the face inwards. That bears on whether it gathers at the face of a growing film of Rh, or is buried in it. The face was cut from the crystal with a = 3.81 Å. In r²SCAN+rVV10 a thinner clean slab has a lower magnetic state, which isn't used.", "method": "Plane-wave PAW DFT in VASP 6.6.1, with its usual datasets at 450 eV. rev-vdW-DF2 made the structures, from the proposals of the learned potential PET-MAD. RPBE, BEEF-vdW and r²SCAN+rVV10 are single points on those, with all lengths scaled to each one's own lattice. The face is an ideal one, in a small cell with no other defect, and energies are electronic unless they say otherwise. The slab is Rh54, 10.9 Å thick with its lowest 18 atoms held, in a cell of 0.56 nm² by 24.5 Å. Its k-mesh is 3×3 for structures and 4×4 shifted for energies, which are extrapolated from a Gaussian smearing of 0.2 eV, and have a dipole correction. The slab's runs have no spin, and each state was tested for a magnet from one start in rev-vdW-DF2. Against rev-vdW-DF2's, lengths are +1.2% in RPBE, +1.2% in BEEF-vdW, -0.3% in r²SCAN+rVV10. The guest is counted from solid Sc, and the atom that it replaces from solid Rh.", "search": "One Rh atom was replaced in each of 3 of its planes. At each site, PET-MAD relaxed 32 starts up to 1.5 Å off the site, and DFT the lowest one or two that stayed within 2.4 Å of it and left the other atoms on theirs. Any structure in which whole planes of the film had slid was set aside, even if lower, since these values are for the unfaulted film. The guest may be lower between the atoms, on top of the face, or where a neighbour has filled the site, none of which is sought here, and nor is any barrier.", "known_errors": ["Our check against measurements, mostly quoted ones, had only lone atoms in pure metals, with no halogen and only two on a lattice site. It added the interstitials' zero-point energies. For the deepest H's energy against the enthalpy of solution in the bulk, in 14 cases (H), rev-vdW-DF2 was off by a mean 0.11 eV (24% of their mean size), and by 21% in the changes between them, which met our mark. The first figure is 42% in RPBE, 52% in BEEF-vdW and 23% in r²SCAN+rVV10. For the face's state against the deepest, beside the enthalpy of segregation, in 15 cases (C, S, Si and H), rev-vdW-DF2 was off by a mean 0.29 eV (23% of their mean size), and by 56% in the changes between them, which missed our mark. The first figure is 25% in RPBE, 25% in BEEF-vdW and 30% in r²SCAN+rVV10. Those on a lattice site were off by 0.70 eV (50%) and 0.75 eV (79%), against measurements that we had marked beforehand as weak.", "In random samples, the differences between a case's states and tops moved by a mean 0.01 eV (1% of their mean size) and at most 0.10 eV, in 174 cases, with two more k-points each way in rev-vdW-DF2. Lone atoms' formation energies then moved by a mean 0.01 eV (1% of their mean size) and at most 0.14 eV, in 171 cases. The Bader charges' grid wasn't tested.", "Our DFT code, a second code with its own datasets, differed on the energies between states and tops by a mean 0.02 eV (1% of their mean size) and at most 0.14 eV, in 122 cases, and in r²SCAN+rVV10 by a mean 0.02 eV (1% of their mean size) and at most 0.15 eV, in 122 cases. It didn't repeat the formation energies.", "On lattice sites, a larger slab moved those differences in rev-vdW-DF2 by a mean 0.11 eV (13% of their mean size) and at most 0.53 eV, in 18 cases, and the formation energies by a mean 0.09 eV (5% of their mean size) and at most 0.59 eV, in 20 cases.", "Between the atoms, a larger slab moved those differences in rev-vdW-DF2 by a mean 0.08 eV (4% of their mean size) and at most 0.37 eV, in 9 cases, and the formation energies by a mean 0.05 eV (4% of their mean size) and at most 0.20 eV, in 9 cases.", "With three times the starts, on the same potential, 1 of 119 states and 1 of 15 tops were new or over 0.05 eV lower."], "sites": [{"site_under_the_outermost_atoms_Å": 0.0, "the_guest_lies": "in the site", "formation_energy_eV": {"rev-vdW-DF2": -2.6, "RPBE": -2.34, "BEEF-vdW": -2.48, "r²SCAN+rVV10": -2.71, "range": "0.37 eV, 15% of their mean size", "signs": "agree"}, "energy_over_that_at_4.3_Å_eV": {"rev-vdW-DF2": -0.61, "RPBE": -0.47, "BEEF-vdW": -0.42, "r²SCAN+rVV10": -0.65, "range": "0.23 eV, 43% of their mean size", "signs": "agree"}, "in_rev-vdW-DF2": {"move_off_the_site_Å": 0.33, "height_over_the_clean_face's_outermost_atoms_Å": 0.33, "nearest_neighbours_Å": {"Rh": [2.73, 2.73, 2.73, 2.73, 2.73, 2.73, 2.9, 2.9, 2.9]}, "bader_charge_e": 1.46, "largest_move_of_a_film_atom_Å": 0.03, "it_and_its_neighbours_Å": "Sc 0.00 0.00 0.33; Rh 2.71 -0.01 -0.01; Rh 1.34 2.35 -0.01; Rh -1.35 2.35 -0.01; Rh 1.36 -2.34 -0.01; Rh -1.36 -2.34 -0.01; Rh -2.71 -0.01 -0.01; Rh 1.33 0.77 -2.13; Rh -1.33 0.77 -2.13; Rh 0.00 -1.53 -2.13"}}, {"site_under_the_outermost_atoms_Å": 2.2, "the_guest_lies": "in the site", "formation_energy_eV": {"rev-vdW-DF2": -2.51, "RPBE": -2.38, "BEEF-vdW": -2.56, "r²SCAN+rVV10": -2.65, "range": "0.27 eV, 11% of their mean size", "signs": "agree"}, "energy_over_that_at_4.3_Å_eV": {"rev-vdW-DF2": -0.52, "RPBE": -0.51, "BEEF-vdW": -0.51, "r²SCAN+rVV10": -0.59, "range": "0.08 eV, 15% of their mean size", "signs": "agree"}, "in_rev-vdW-DF2": {"move_off_the_site_Å": 0.08, "height_over_the_clean_face's_outermost_atoms_Å": -2.08, "nearest_neighbours_Å": {"Rh": [2.66, 2.66, 2.66, 2.68, 2.68, 2.68, 2.68, 2.68, 2.68, 2.77, 2.77, 2.77]}, "bader_charge_e": 1.44, "largest_move_of_a_film_atom_Å": 0.07, "it_and_its_neighbours_Å": "Sc 0.00 0.00 -2.08; Rh -1.36 -0.79 0.07; Rh 0.00 1.57 0.07; Rh 1.36 -0.79 0.07; Rh 2.68 0.00 -2.15; Rh 1.34 2.32 -2.15; Rh -1.34 2.32 -2.15; Rh 1.34 -2.32 -2.15; Rh -2.68 0.00 -2.15; Rh -1.34 -2.32 -2.15; Rh -1.35 0.78 -4.36; Rh 0.00 -1.56 -4.36; Rh 1.36 0.78 -4.36"}}, {"site_under_the_outermost_atoms_Å": 4.3, "the_guest_lies": "in the site", "formation_energy_eV": {"rev-vdW-DF2": -1.99, "RPBE": -1.87, "BEEF-vdW": -2.06, "r²SCAN+rVV10": -2.06, "range": "0.19 eV, 10% of their mean size", "signs": "agree"}, "in_rev-vdW-DF2": {"move_off_the_site_Å": 0.02, "height_over_the_clean_face's_outermost_atoms_Å": -4.32, "nearest_neighbours_Å": {"Rh": [2.69, 2.69, 2.69, 2.69, 2.69, 2.69, 2.73, 2.73, 2.73, 2.73, 2.73, 2.73]}, "bader_charge_e": 1.43, "largest_move_of_a_film_atom_Å": 0.08, "it_and_its_neighbours_Å": "Sc 0.00 0.00 -4.32; Rh -1.35 -2.33 -4.32; Rh -1.34 2.33 -4.32; Rh -2.69 0.00 -4.32; Rh 1.35 -2.33 -4.32; Rh 1.34 2.33 -4.32; Rh 2.69 0.00 -4.32; Rh -1.35 -0.78 -2.08; Rh 1.35 -0.78 -2.08; Rh 0.00 1.56 -2.08; Rh -1.35 0.78 -6.56; Rh 0.00 -1.56 -6.56; Rh 1.36 0.78 -6.56"}}], "run_times": ["rev-vdW-DF2 single points on a crystal at several volumes in VASP, 2 runs (1 to 2 atoms): 361 to 442 s each on 16 vCPUs (AMD EPYC).", "RPBE single points on a crystal at several volumes in VASP, 2 runs (1 to 2 atoms): 28 to 56 s each on 16 vCPUs (AMD EPYC, Intel Xeon).", "BEEF-vdW single points on a crystal at several volumes in VASP, 2 runs (1 to 2 atoms): 242 to 589 s each on 16 vCPUs (AMD EPYC, Intel Xeon).", "r²SCAN+rVV10 single points on a crystal at several volumes in VASP, 2 runs (1 to 2 atoms): 82 to 231 s each on 16 vCPUs (AMD EPYC).", "a search with the learned potential PET-MAD, 4 runs (54 atoms): 46 to 54 s each on 16 vCPUs (AMD EPYC).", "rev-vdW-DF2 relaxation of a slab in VASP, with the learned potential PET-MAD choosing the steps, 5 runs (54 atoms): 940 to 1,466 s each on 16 vCPUs (AMD EPYC, Intel Xeon).", "rev-vdW-DF2 single point on a slab in VASP, with Bader's charges by critic2, 4 runs (54 atoms): 615 to 1,236 s each on 16 vCPUs (AMD EPYC, Intel Xeon).", "RPBE, BEEF-vdW and r²SCAN+rVV10 single points on a slab in VASP, 4 runs (54 atoms): 2,144 to 4,422 s each on 16 vCPUs (AMD EPYC, Intel Xeon).", "rev-vdW-DF2 test for spin in VASP, 4 runs (54 atoms): 3,746 to 12,569 s each on 16 vCPUs (AMD EPYC)."]}